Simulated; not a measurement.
{"fragment": "NHNH", "formula": "H2N2", "face": "Ir(111)", "about": "Part of a network of reactions for the thermal atomic layer deposition of Ir on itself. The slab was cut from the crystal at rev-vdW-DF2's lattice (a = 3.859 Å), and is 11.1 Å thick, with its lowest 67% of atoms held. In rev-vdW-DF2's tests of this slab with Cl, CO and an adatom, a finer k-mesh than the energies' moved an energy of adsorption by up to 0.02 eV (1.0%), a wider cell (where the site was the same) by 0.05 eV (2.3%), and more held layers by 0.06 eV (2.9%), where the percentages are of those energies' mean size.", "method": "Plane-wave PAW DFT. rev-vdW-DF2 made the structures and vibrations, from starts that learned potentials proposed, and r²SCAN+rVV10, optB88-vdW and RPBE are single points on those structures. optB88-vdW is close kin to rev-vdW-DF2, so their agreement shows little, and RPBE has no dispersion, so it binds large fragments too weakly. A star marks what is adsorbed. Each fragment is alone in its cell on a clean face, where a film that grows is crowded and rough. Energies are electronic, with no zero-point energy unless they say so. The slab is Ir96, with its lowest 64 atoms held, in a cell of 1.03 nm² by 27.5 Å, with a dipole correction. Its k-mesh is 2×2 shifted for structures and 3×3 shifted for energies, which are extrapolated from a Gaussian smearing of 0.2 eV. Each energy had a search for lower electronic states. rev-vdW-DF2's also tested for a magnet, and the other methods have spin only where it found one. Free molecules and solids were relaxed in rev-vdW-DF2 too, in cells and meshes of their own, and each method has one cutoff for them and the slab. Atoms count as bonded within 1.22 times the sum of their covalent radii plus 0.1 Å, and hollows of different stacking aren't told apart. Wavenumbers are with the slab held still, so by the reduced mass the stretch of a bond to one of its atoms is too low, by up to about half where that atom is much the lighter.", "search": "The learned potential PET-MAD relaxed 40 starts, which were made by docking it at random sites. It then tried 16 changes to the lowest. Another learned potential relaxed 96 more starts. DFT relaxed 4 of the proposed structures.", "known_errors": ["Against 9 binding energies of H, O and small molecules on Ru, Rh and Ir, derived from measurements, the mean absolute error was 0.33 eV (29% of the mean size) in rev-vdW-DF2, 0.49 (43%) in r²SCAN+rVV10, 0.33 (29%) in optB88-vdW and 0.29 (25%) in RPBE. In rev-vdW-DF2, all of them were too strong. RPBE's error is mostly that of NH₃ and two alkanes, which it binds too weakly or not at all. In rev-vdW-DF2, 7 differences between them of over 0.2 eV (0.61 on average) were 25% off, and 100% had the right sign. So rev-vdW-DF2 missed our pass mark (0.2 eV and 25%, with differences under 50% off and 85% right in sign). Trends between faces are barely tested. No measured case had a halogen, a precursor or a large ligand, or was on Mo or a compound.", "A random 75 early fragments were searched again, about three times as hard and from another seed. In rev-vdW-DF2 that found a state over 0.1 eV lower (3% of a mean formation energy) in 6 of them, by at most 0.8 eV. The larger ones among them had had about 50 to 65 starts on PET-MAD, where later ones have 112."], "adsorption_energy_eV": {"reaction": "NHNH(g) → NHNH*", "rev-vdW-DF2": -2.15, "r²SCAN+rVV10": -2.4, "optB88-vdW": -2.06, "RPBE": -1.29, "range": "1.11 eV, 56% of their mean size (0.34 eV without RPBE)", "signs": "agree"}, "formation_energy_eV": {"reaction": "2 NH3(g) → NHNH* + 2 H2(g)", "rev-vdW-DF2": 1.09, "r²SCAN+rVV10": 1.18, "optB88-vdW": 1.11, "RPBE": 1.96, "range": "0.87 eV, 65% of their mean size (0.09 eV without RPBE)", "signs": "agree"}, "desorption": {"about": "Whole, by detailed balance with an ideal gas, assuming that every collision sticks with no barrier, on 15 sites a nm². It may react sooner. The adsorbate's atoms vibrate harmonically on a rigid slab, with imaginary modes and those under 50 cm⁻¹ raised to that, which understates the entropy of what is loosely bound.", "°C": [200, 300, 400], "rev-vdW-DF2_zero_point_change_on_adsorbing_eV": 0.09, "free_energy_of_adsorption_at_10_Pa_eV": {"rev-vdW-DF2": [-0.84, -0.58, -0.32], "r²SCAN+rVV10": [-1.09, -0.83, -0.57], "optB88-vdW": [-0.75, -0.49, -0.23], "RPBE": [0.03, 0.29, 0.54]}, "log10_rate_constant_per_s": {"rev-vdW-DF2": [-4.8, -1.0, 1.7], "r²SCAN+rVV10": [-7.4, -3.2, -0.2], "optB88-vdW": [-3.8, -0.2, 2.3], "RPBE": [4.4, 6.6, 8.2], "range": [11.8, 9.8, 8.4], "range_without_RPBE": [3.6, 3.0, 2.5]}}, "in_rev-vdW-DF2": {"bonded": "N to 1 Ir (×2)", "bonds_to_the_slab_Å": {"N1–Ir(s)": [1.98], "N3–Ir(s)": [1.98]}, "own_bonds_Å": {"N1–H2": 1.03, "N1–N3": 1.3, "N3–H4": 1.03}, "bader_charge_e": -0.17, "bader_charges_e": {"N1": -0.49, "H2": 0.4, "N3": -0.49, "H4": 0.4}, "work_function_eV": {"clean": 5.75, "with_it": 4.57}, "d_band_centre_of_the_bonded_atoms_when_clean_eV": -2.13, "largest_move_of_a_slab_atom_Å": 0.14, "wavenumbers_cm-1": "121 294 297 411 497 560 623 1191 1291 1378 3328 3341", "poses_and_their_eV_above_it_on_the_structures_mesh": [["N to 1 Ir (×2)", 0.0], ["N to 2 Ir; N to 1 Ir", 0.13], ["N to 2 Ir (×2)", 0.4], ["N to 1 Ir", 0.46]], "structure_Å": "N1 0.00 0.00 1.97; H2 -0.30 0.37 2.88; N3 0.64 -1.14 1.97; H4 0.80 -1.59 2.88; Ir(s) -0.34 0.65 0.14; Ir(s) 1.05 -1.75 0.13"}, "run_times": ["a search for a fragment's poses with the learned potential PET-MAD (100 atoms): 128 s on 16 vCPUs (AMD EPYC).", "relaxations with a learned potential, and not DFT (100 atoms): 9 s on one shared H100.", "rev-vdW-DF2 relaxation of a slab, 5 runs (96 to 100 atoms): 58 to 212 s each on 16 vCPUs (AMD EPYC).", "rev-vdW-DF2 single point on a slab, with a search for lower electronic states, 3 runs (96 to 100 atoms): 30 to 657 s each on 16 vCPUs (AMD EPYC).", "r²SCAN+rVV10 single point on a slab, with a search for lower electronic states, 2 runs (96 to 100 atoms): 206 to 301 s each on 16 vCPUs (AMD EPYC).", "optB88-vdW single point on a slab, with a search for lower electronic states, 2 runs (96 to 100 atoms): 52 to 85 s each on 16 vCPUs (AMD EPYC).", "RPBE single point on a slab, with a search for lower electronic states, 2 runs (96 to 100 atoms): 39 to 53 s each on 16 vCPUs (AMD EPYC).", "rev-vdW-DF2 force constants of an adsorbate by finite differences in the DFT code (100 atoms): 542 s on 16 vCPUs (AMD EPYC)."]}